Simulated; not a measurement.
{"material": "amorphous Si₀.₉Al₀.₁O₁.₉₅ on monolayer WS₂", "family": "amorphous insulators on monolayer channels", "design": {"channel": "WS2", "host": "Si", "guest": "Al", "share": 0.1, "nitrogen": 0}, "what": "one periodic stack of amorphous Si₀.₉Al₀.₁O₁.₉₅ and monolayer WS₂, with two interfaces", "formula": "Al4W12H8O88S24Si39", "method": "A stack is periodic, with one perfect trigonal prismatic sheet of 12 formula units between the two faces of a film of the insulator. The film was melted and quenched alone by the learned potential PET-MAD, with every mass set to 25 u, and four hydrogens on each face, which extra anions balance (two H₂O in an oxide). Restraints kept it within 21 Å, the anions apart, and each hydrogen on an anion near its face. That potential, with D3's dispersion, laid the sheet on the film and set the stack's height. Then r²SCAN+rVV10 relaxed its atoms for up to about eight steps at Γ, and r²SCAN at one other k-point lined up the sheet and the film's middle by the potentials at their atoms. The insulator's edges are medians over 6 cells of the glass alone, which PET-MAD quenched and r²SCAN relaxed. They are from PBE0 with 1/ε∞ of exact exchange, in one snapshot of PET-MAD's zero-point and 300 K vibrations. The sheet is cut from the 2H crystal, as r²SCAN+rVV10 relaxes that. Its edges are the free sheet's in HSE06, each moved as spin–orbit coupling moves r²SCAN's. The code is our DFT code, but for the crystal, the spin–orbit shifts and the glass's ε∞, which are VASP's.", "check_against_measurements": {"summary": "This method failed its check, against 20 barriers for holes by photoemission on MoS₂ and WS₂ of one or more layers. A change of insulator was 1.31 eV off (root mean square), where 0.5 was allowed and predicting no change gives 1.28. The values were 1.0 eV off, and the worst, one each of TiO₂ and ZnO, 2.5 eV. Three changes of channel on silica were 0.95 eV off, against 0.57. Six conduction edges by internal photoemission were from 0.4 eV too low to 1.4 eV too high. These figures are from before hydrogen was tethered to the anions in the melt. The channel's gap, which the barrier for electrons subtracts, is unchecked, as are the density, the permittivity and the bonds.", "properties": {}}, "caveats": ["The barriers rest on the dipoles of the film's faces, which the potential and the assumed amount of hydrogen set, and the standard errors leave that out. The potential feels no long-range field, and nothing keeps a film unpolarised. So a stack's barriers are for the film's middle, between faces whose own can differ by 2 eV. An insulator that is grown on a sheet may meet it quite differently, and its screening of the sheet's gap isn't included.", "A stack has a gap if r²SCAN gives it over 0.3 eV at its one k-point. The others are averaged in, and the mean is unsound if they are the majority.", "By our own rule, a cell is partly crystallised if its cations' strongest Bragg peak is over half a perfect crystal's. Glassy ones have 0.15 to 0.4 of it, and some lie between.", "The hybrid's gaps of these glasses can miss those of real films by about 2 eV either way. Silica's is 9.9 eV against a measured 8.9 (Afanas'ev and Stesmans, 2000).", "The quick quench leaves defects in some films, such as molecules of water, or silicon with under four anions."], "against_photoemission": "This very pair wasn't compared. In the check's SiO₂ on monolayer WS₂, the barrier for holes is 0.97 eV above one group's measured value. In the check's SiO₂ on multilayer WS₂, the insulator's conduction edge over the channel's valence edge is 0.59 eV above one group's measured value, and the barrier for holes is 0.85 eV above one group's measured value. This design may miss by another amount.", "this_stack": {"electron_barrier_ev": 2.767, "hole_barrier_ev": 4.466, "r2scan_gap_at_one_k_point_ev": 2.484}, "mean_of_all_stacks": {"electron_barrier_ev": 2.832, "hole_barrier_ev": 4.398, "percent_with_a_gap": 87.5}, "partly_crystallised": false, "strongest_bragg_peak_of_the_cations": 0.23, "closest_pair_across_without_hydrogen": {"atoms": "S–O", "angstrom": 3.05}, "hydrogens_on_no_anion": 0, "oxygens_with_two_or_more_hydrogens": 1, "silicons_with_under_four_anions": 0, "quench_ps": 13.8, "structure_from_learned_potential": {"lattice_angstrom": [[10.97, 0.0, 0.0], [-5.485, 9.5, 0.0], [0.0, 0.0, 27.642]], "sites_fractional": [["W", 0.1733, 0.6713, 0.0506], ["S", 0.8409, 0.3385, 0.9933], ["S", 0.8394, 0.3375, 0.1062], ["W", 0.3403, 0.0046, 0.0504], ["S", 0.0069, 0.6708, 0.9937], ["S", 0.0059, 0.6711, 0.1063], ["W", 0.1737, 0.172, 0.0507], ["S", 0.8397, 0.8378, 0.9933], ["S", 0.8399, 0.8396, 0.1059], ["W", 0.3403, 0.5051, 0.0514], ["S", 0.0086, 0.1728, 0.9939], ["S", 0.0058, 0.1711, 0.1066], ["W", 0.5063, 0.8381, 0.0503], ["S", 0.175, 0.5051, 0.9949], ["S", 0.1715, 0.5041, 0.1071], ["W", 0.5064, 0.3378, 0.0506], ["S", 0.1733, 0.0047, 0.9944], ["S", 0.1722, 0.0037, 0.1067], ["W", 0.6732, 0.6716, 0.0502], ["S", 0.3403, 0.3396, 0.9947], ["S", 0.34, 0.338, 0.1075], ["W", 0.8402, 0.0054, 0.0495], ["S", 0.5056, 0.6705, 0.9942], ["S", 0.5078, 0.6729, 0.1071], ["W", 0.673, 0.1714, 0.0497], ["S", 0.3395, 0.8373, 0.9939], ["S", 0.3398, 0.838, 0.1069], ["W", 0.8396, 0.504, 0.05], ["S", 0.5058, 0.1717, 0.9936], ["S", 0.5071, 0.1713, 0.1068], ["W", 0.0058, 0.8374, 0.0501], ["S", 0.6728, 0.5046, 0.9938], ["S", 0.6739, 0.5053, 0.1066], ["W", 0.0064, 0.3378, 0.0502], ["S", 0.6728, 0.0041, 0.9932], ["S", 0.6738, 0.0053, 0.1061], ["O", 0.5148, 0.5458, 0.6461], ["Si", 0.8473, 0.8782, 0.3858], ["O", 0.9982, 0.2077, 0.5777], ["O", 0.8856, 0.9085, 0.4431], ["O", 0.3751, 0.2173, 0.3843], ["Si", 0.6855, 0.0139, 0.3628], ["Si", 0.1788, 0.45, 0.843], ["O", 0.4522, 0.2411, 0.575], ["O", 0.0963, 0.2477, 0.2965], ["O", 0.725, 0.1, 0.5875], ["O", 0.4822, 0.1, 0.4437], ["Si", 0.5408, 0.3582, 0.7574], ["O", 0.9981, 0.6164, 0.3591], ["O", 0.2013, 0.6385, 0.4145], ["O", 0.53, 0.0614, 0.7121], ["Si", 0.53, 0.6153, 0.5923], ["O", 0.3589, 0.0569, 0.6453], ["O", 0.8899, 0.2605, 0.655], ["Si", 0.6394, 0.8402, 0.805], ["O", 0.082, 0.7006, 0.2315], ["O", 0.7854, 0.0963, 0.7281], ["O", 0.9907, 0.8801, 0.743], ["O", 0.7161, 0.3416, 0.4279], ["Si", 0.3636, 0.7541, 0.5567], ["O", 0.3449, 0.9802, 0.2801], ["O", 0.7751, 0.9831, 0.5123], ["O", 0.8907, 0.6622, 0.5534], ["O", 0.3004, 0.3587, 0.4398], ["Si", 0.6509, 0.1801, 0.4465], ["O", 0.0624, 0.2779, 0.3788], ["O", 0.8895, 0.4926, 0.8197], ["Si", 0.101, 0.8309, 0.7236], ["Si", 0.0856, 0.1477, 0.8606], ["Si", 0.7215, 0.8582, 0.6482], ["Si", 0.9293, 0.6535, 0.4981], ["O", 0.5091, 0.9008, 0.5421], ["O", 0.5893, 0.6767, 0.8059], ["Al", 0.7956, 0.0731, 0.8481], ["O", 0.8883, 0.7601, 0.8297], ["O", 0.6341, 0.4969, 0.7241], ["O", 0.2262, 0.2847, 0.527], ["O", 0.3478, 0.5313, 0.8459], ["O", 0.4632, 0.3995, 0.7984], ["Si", 0.0484, 0.6087, 0.8068], ["Si", 0.3991, 0.3723, 0.395], ["O", 0.5647, 0.4727, 0.4075], ["O", 0.1143, 0.7028, 0.8567], ["O", 0.4341, 0.2331, 0.7214], ["O", 0.3046, 0.9596, 0.3788], ["Si", 0.8681, 0.1446, 0.6163], ["O", 0.0524, 0.8118, 0.4845], ["O", 0.1919, 0.1377, 0.6069], ["Al", 0.1363, 0.6647, 0.642], ["O", 0.8404, 0.6002, 0.2853], ["O", 0.5342, 0.9671, 0.3392], ["Si", 0.5746, 0.3796, 0.5496], ["O", 0.0023, 0.562, 0.4846], ["Si", 0.1602, 0.5962, 0.4718], ["O", 0.6339, 0.9192, 0.8534], ["O", 0.26, 0.9623, 0.7329], ["Si", 0.91, 0.6153, 0.2312], ["O", 0.0794, 0.7082, 0.7619], ["O", 0.1019, 0.4601, 0.8914], ["O", 0.7672, 0.5672, 0.6405], ["O", 0.5594, 0.3578, 0.4914], ["O", 0.2308, 0.0579, 0.4584], ["Si", 0.3192, 0.1035, 0.5962], ["O", 0.1588, 0.5078, 0.3283], ["Si", 0.9313, 0.7005, 0.3304], ["O", 0.2527, 0.9899, 0.5509], ["O", 0.7976, 0.2186, 0.8255], ["O", 0.0837, 0.7787, 0.6695], ["Si", 0.6205, 0.9846, 0.7173], ["Si", 0.9455, 0.9, 0.7965], ["O", 0.3052, 0.6444, 0.2078], ["O", 0.1874, 0.5905, 0.6862], ["O", 0.0161, 0.1815, 0.4668], ["Si", 0.977, 0.1526, 0.338], ["Si", 0.6611, 0.4471, 0.447], ["Si", 0.7921, 0.3388, 0.7942], ["O", 0.2706, 0.7614, 0.5988], ["O", 0.5608, 0.5181, 0.5566], ["O", 0.6339, 0.3084, 0.7877], ["Al", 0.1783, 0.8312, 0.273], ["O", 0.6835, 0.1572, 0.5013], ["Si", 0.8473, 0.5412, 0.5961], ["Si", 0.9062, 0.2569, 0.7133], ["O", 0.8523, 0.6991, 0.1979], ["Si", 0.1728, 0.3184, 0.4761], ["O", 0.3415, 0.4221, 0.3489], ["O", 0.9843, 0.5386, 0.6109], ["Si", 0.9167, 0.0226, 0.4845], ["O", 0.0548, 0.8433, 0.3077], ["O", 0.7352, 0.7553, 0.6872], ["O", 0.5625, 0.8734, 0.7614], ["O", 0.2109, 0.1889, 0.8994], ["O", 0.1368, 0.5224, 0.7966], ["O", 0.8161, 0.1143, 0.3268], ["O", 0.7005, 0.8769, 0.3754], ["Si", 0.6658, 0.0297, 0.5357], ["Si", 0.3466, 0.0845, 0.4171], ["Si", 0.6614, 0.5868, 0.6756], ["O", 0.6083, 0.9004, 0.6679], ["O", 0.666, 0.7746, 0.5971], ["Si", 0.1788, 0.3752, 0.3373], ["O", 0.7235, 0.4008, 0.5684], ["Si", 0.1527, 0.964, 0.5054], ["O", 0.2796, 0.7165, 0.5046], ["O", 0.932, 0.093, 0.8839], ["O", 0.4042, 0.6322, 0.5696], ["Si", 0.3754, 0.933, 0.3316], ["O", 0.9706, 0.0102, 0.3561], ["O", 0.8662, 0.005, 0.6378], ["Al", 0.1939, 0.4877, 0.7295], ["Si", 0.1501, 0.6277, 0.3595], ["O", 0.3581, 0.5283, 0.7501], ["Si", 0.1166, 0.1716, 0.5644], ["O", 0.7085, 0.1011, 0.4119], ["O", 0.7911, 0.5968, 0.4637], ["O", 0.8381, 0.7344, 0.3679], ["O", 0.0788, 0.0319, 0.8224], ["O", 0.0656, 0.3084, 0.7269], ["O", 0.0367, 0.0185, 0.526], ["O", 0.2568, 0.7618, 0.3241], ["O", 0.8576, 0.3574, 0.7401], ["O", 0.8651, 0.4618, 0.2089], ["Si", 0.439, 0.5332, 0.7983], ["O", 0.8152, 0.9362, 0.7965], ["Si", 0.3937, 0.0772, 0.7031], ["O", 0.1244, 0.289, 0.8303], ["O", 0.1523, 0.4496, 0.4821], ["H", 0.2855, 0.5493, 0.2123], ["H", 0.2141, 0.6378, 0.2107], ["H", 0.786, 0.7198, 0.213], ["H", 0.7671, 0.3995, 0.2019], ["H", 0.9508, 0.758, 0.8537], ["H", 0.2045, 0.1178, 0.9214], ["H", 0.1104, 0.5505, 0.898], ["H", 0.202, 0.7889, 0.8519]]}, "structure_after_r2scan": {"lattice_angstrom": [[10.97, 0.0, 0.0], [-5.485, 9.5, 0.0], [0.0, 0.0, 27.642]], "sites_fractional": [["W", 0.2313, 0.6988, 0.0468], ["S", 0.898, 0.3646, 0.9892], ["S", 0.8971, 0.3645, 0.1027], ["W", 0.3981, 0.0314, 0.0461], ["S", 0.0651, 0.6983, 0.9895], ["S", 0.0629, 0.6977, 0.103], ["W", 0.2309, 0.1988, 0.0462], ["S", 0.8978, 0.8654, 0.9891], ["S", 0.8975, 0.8654, 0.1028], ["W", 0.3983, 0.5318, 0.0466], ["S", 0.0644, 0.1996, 0.9899], ["S", 0.0642, 0.1982, 0.1031], ["W", 0.5643, 0.8649, 0.0463], ["S", 0.2321, 0.5325, 0.9902], ["S", 0.2311, 0.5316, 0.1035], ["W", 0.564, 0.3645, 0.0452], ["S", 0.2308, 0.0312, 0.9898], ["S", 0.2308, 0.0313, 0.1028], ["W", 0.7313, 0.6984, 0.0459], ["S", 0.3968, 0.3655, 0.9891], ["S", 0.3987, 0.3646, 0.1027], ["W", 0.8979, 0.0319, 0.046], ["S", 0.5641, 0.6981, 0.9895], ["S", 0.5654, 0.6985, 0.1032], ["W", 0.7311, 0.1983, 0.0458], ["S", 0.3974, 0.8642, 0.9896], ["S", 0.3983, 0.8659, 0.1034], ["W", 0.8975, 0.5309, 0.0458], ["S", 0.5641, 0.1973, 0.9888], ["S", 0.5649, 0.199, 0.1025], ["W", 0.0635, 0.8644, 0.0462], ["S", 0.7316, 0.5321, 0.9887], ["S", 0.7294, 0.5294, 0.1017], ["W", 0.0644, 0.3652, 0.0465], ["S", 0.7308, 0.0312, 0.9891], ["S", 0.7315, 0.0321, 0.1027], ["O", 0.5011, 0.5378, 0.6472], ["Si", 0.8336, 0.8695, 0.3862], ["O", 0.9821, 0.1984, 0.5792], ["O", 0.8711, 0.8989, 0.4438], ["O", 0.3584, 0.2074, 0.3854], ["Si", 0.669, 0.0035, 0.3639], ["Si", 0.1607, 0.4415, 0.8422], ["O", 0.4357, 0.236, 0.5767], ["O", 0.0798, 0.2372, 0.297], ["O", 0.7092, 0.0896, 0.5888], ["O", 0.4672, 0.0917, 0.4448], ["Si", 0.5252, 0.3514, 0.7594], ["O", 0.9808, 0.6036, 0.3601], ["O", 0.1817, 0.6241, 0.4166], ["O", 0.5179, 0.0558, 0.7136], ["Si", 0.5175, 0.609, 0.5936], ["O", 0.3467, 0.0523, 0.6468], ["O", 0.8715, 0.2525, 0.6564], ["Si", 0.6303, 0.8363, 0.8073], ["O", 0.0479, 0.6785, 0.2305], ["O", 0.7727, 0.0895, 0.7298], ["O", 0.9783, 0.8744, 0.7409], ["O", 0.7006, 0.3328, 0.4291], ["Si", 0.3497, 0.7456, 0.5572], ["O", 0.3272, 0.9647, 0.281], ["O", 0.7605, 0.9744, 0.5132], ["O", 0.8746, 0.6545, 0.5552], ["O", 0.2852, 0.35, 0.4412], ["Si", 0.6358, 0.171, 0.4475], ["O", 0.0446, 0.2682, 0.3793], ["O", 0.8774, 0.4863, 0.8219], ["Si", 0.0876, 0.8223, 0.7231], ["Si", 0.0764, 0.1438, 0.8582], ["Si", 0.7073, 0.8508, 0.6504], ["Si", 0.9137, 0.6447, 0.4999], ["O", 0.4945, 0.8924, 0.5423], ["O", 0.5735, 0.6709, 0.809], ["Al", 0.7826, 0.0729, 0.8543], ["O", 0.8882, 0.7452, 0.8217], ["O", 0.6189, 0.4887, 0.7257], ["O", 0.2098, 0.2731, 0.5285], ["O", 0.3293, 0.5228, 0.8471], ["O", 0.4475, 0.3942, 0.7999], ["Si", 0.0352, 0.6065, 0.8084], ["Si", 0.3828, 0.3625, 0.3961], ["O", 0.5485, 0.463, 0.4087], ["O", 0.1088, 0.6983, 0.857], ["O", 0.4185, 0.2251, 0.7238], ["O", 0.2875, 0.9487, 0.3803], ["Si", 0.8521, 0.1366, 0.618], ["O", 0.0373, 0.8032, 0.4864], ["O", 0.1748, 0.1278, 0.6088], ["Al", 0.1232, 0.6573, 0.6421], ["O", 0.8168, 0.5872, 0.2879], ["O", 0.5164, 0.9555, 0.3415], ["Si", 0.5597, 0.3724, 0.5508], ["O", 0.9864, 0.5524, 0.4874], ["Si", 0.1429, 0.5838, 0.4737], ["O", 0.6275, 0.9137, 0.8567], ["O", 0.2468, 0.9526, 0.7338], ["Si", 0.8783, 0.5944, 0.2329], ["O", 0.0623, 0.6978, 0.7611], ["O", 0.079, 0.4443, 0.8903], ["O", 0.7522, 0.5572, 0.6422], ["O", 0.5432, 0.3491, 0.4927], ["O", 0.2154, 0.0488, 0.4598], ["Si", 0.3044, 0.097, 0.5979], ["O", 0.1417, 0.4965, 0.3294], ["Si", 0.9186, 0.6905, 0.3304], ["O", 0.2391, 0.9836, 0.5524], ["O", 0.7801, 0.2124, 0.8286], ["O", 0.0715, 0.7726, 0.6687], ["Si", 0.6074, 0.9781, 0.7199], ["Si", 0.9335, 0.8931, 0.7944], ["O", 0.2914, 0.7219, 0.2276], ["O", 0.1761, 0.5852, 0.6861], ["O", 0.0021, 0.1707, 0.4674], ["Si", 0.9598, 0.1434, 0.3382], ["Si", 0.6452, 0.438, 0.4482], ["Si", 0.7783, 0.3337, 0.7965], ["O", 0.2567, 0.7547, 0.599], ["O", 0.5486, 0.5126, 0.5576], ["O", 0.6199, 0.3039, 0.7899], ["Al", 0.1679, 0.8064, 0.2701], ["O", 0.669, 0.1491, 0.5024], ["Si", 0.8325, 0.5325, 0.5975], ["Si", 0.8919, 0.2501, 0.7147], ["O", 0.8181, 0.6756, 0.1997], ["Si", 0.1576, 0.308, 0.4775], ["O", 0.3239, 0.4107, 0.3501], ["O", 0.9702, 0.5302, 0.6116], ["Si", 0.9016, 0.0123, 0.4854], ["O", 0.0465, 0.8262, 0.3056], ["O", 0.721, 0.7465, 0.6887], ["O", 0.55, 0.8703, 0.7649], ["O", 0.2087, 0.1926, 0.8942], ["O", 0.1205, 0.5164, 0.7963], ["O", 0.7983, 0.1038, 0.3274], ["O", 0.6856, 0.867, 0.3763], ["Si", 0.6515, 0.0213, 0.5366], ["Si", 0.3306, 0.0745, 0.4181], ["Si", 0.6468, 0.5781, 0.677], ["O", 0.5938, 0.8916, 0.6708], ["O", 0.6525, 0.7684, 0.599], ["Si", 0.1619, 0.3644, 0.3375], ["O", 0.7084, 0.3924, 0.5695], ["Si", 0.1381, 0.9558, 0.5069], ["O", 0.2652, 0.7056, 0.5054], ["O", 0.9258, 0.0886, 0.8844], ["O", 0.3913, 0.6249, 0.5707], ["Si", 0.3567, 0.9202, 0.3328], ["O", 0.9556, 0.0024, 0.3566], ["O", 0.8517, 0.9981, 0.6401], ["Al", 0.18, 0.4841, 0.7306], ["Si", 0.1326, 0.615, 0.3613], ["O", 0.3448, 0.5255, 0.7514], ["Si", 0.0996, 0.1611, 0.566], ["O", 0.6939, 0.0922, 0.4129], ["O", 0.7755, 0.5873, 0.4654], ["O", 0.8286, 0.7283, 0.3684], ["O", 0.0655, 0.0239, 0.8213], ["O", 0.0527, 0.3044, 0.7267], ["O", 0.0205, 0.0084, 0.5275], ["O", 0.2418, 0.7486, 0.3271], ["O", 0.8424, 0.349, 0.7424], ["O", 0.8312, 0.4378, 0.2129], ["Si", 0.4232, 0.5283, 0.8], ["O", 0.8025, 0.9258, 0.7965], ["Si", 0.3808, 0.0704, 0.7048], ["O", 0.1067, 0.2816, 0.8272], ["O", 0.1345, 0.4372, 0.4844], ["H", 0.3547, 0.6909, 0.2135], ["H", 0.2079, 0.6752, 0.2063], ["H", 0.754, 0.7001, 0.214], ["H", 0.7327, 0.3759, 0.2062], ["H", 0.8726, 0.7422, 0.8562], ["H", 0.2212, 0.1243, 0.9121], ["H", 0.0936, 0.534, 0.9011], ["H", 0.1856, 0.7925, 0.8521]]}, "definitions": "The barrier for holes is the channel's valence edge less the insulator's, and that for electrons is the insulator's conduction edge less the channel's. By our own rule, the glass's valence edge passes over one filled level for every 20 anions, which in oxides usually puts it 0.2 to 0.7 eV under the highest, and with nitrogen can put it further. Its conduction edge passes over up to as many empty levels that are spread over fewer than ten atoms.", "run_times": ["r²SCAN and HSE06 on the channel in our DFT code, 2 runs (3 to 12 atoms): 22 to 28 s each on 16 vCPUs (AMD EPYC, Intel Xeon).", "melt, quench and vibrations of the glass with PET-MAD, 6 runs (118 atoms): 2,426 to 2,746 s each on 4 vCPUs (AMD EPYC).", "r²SCAN relaxation of the glass in our DFT code, 6 runs (118 atoms): 82 to 181 s each on 16 vCPUs (AMD EPYC, Intel Xeon).", "levels of the glass in our DFT code, once with HSE06 and twice with dielectric-dependent PBE0, 6 runs (118 atoms): 219 to 574 s each on 16 vCPUs (AMD EPYC, Intel Xeon).", "melt and quench of the film with PET-MAD, 16 runs (139 atoms): 1,039 to 2,662 s each on 4 vCPUs (AMD EPYC, Intel Xeon).", "relaxation of the sheet on the film with PET-MAD and D3, 16 runs (175 atoms): 372 to 1,192 s each on 4 vCPUs (AMD EPYC).", "r²SCAN+rVV10 relaxation of the stack in our DFT code, 16 runs (175 atoms): 63 to 124 s each on 16 vCPUs (AMD EPYC, Intel Xeon)."]}